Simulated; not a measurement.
{"formula": "K4TlPu3Se8", "space_group": "R-3m", "property": "orbital make-up of the electronic states", "method": {"name": "r²SCAN+rVV10, with Löwdin's projections of the states", "program": "our DFT code", "known_error": "In our tests on 61 crystals, our DFT code and VASP agreed within 0.05 eV on a centre and 1 point on a share nine times in ten, but another choice of orbitals often changes a share by 10 to 60% of itself, and typically moves a centre by 0.1 eV, or by 0.3 for an early metal's d and 0.7 for a metal's p."}, "notes": ["Our DFT code projects the states on free atoms' orbitals, made orthogonal by Löwdin's method, and our own script averages over energy, so counts and shares are approximate.", "A shell's centre is the mean energy of the middle 80% of its filled states, over all its element's atoms, and its marks are the means around their 10% and 90% points. Its count includes its share of the bonds, so a formally empty shell has one too.", "Energies are from the Fermi level, and states are counted down to −12 eV, or −17 for K 3p, Tl 6s, Tl 6p, Pu 6d and Se 4p. A shell may have gaps between its marks, so its centre is a mean and needn't be a level. Weight in a distant band can pull a mark far out, and the centre too.", "In reality the 5f states of Pu are much changed by spin–orbit coupling and by correlation, which are left out, so their figures are only a rough guide.", "Densities of states are of both spins, and are converged to about 5%, except beside narrow peaks and in dips. Those at the Fermi level are averaged over about 0.1 eV, so beside a steep edge they take in its tail.", "The empty d shell of K isn't projected on, though those of Ca, Sr and Ba are. So the other atoms' figures take in part of that weight, and can read up to about a fifth higher than they would beside one of those three.", "The rest of the states lies in shells that aren't named, such as most elements' outer s, or in no orbital, as between the atoms. Most metals' empty p shells aren't projected on, so their neighbours' counts and shares take in part of that weight.", "The d shell of Pu is wide enough to take in part of the neighbours' states, so its weight in the filled states and at the Fermi level can be too high.", "These states are calculated without spin–orbit coupling, which would split Se 4p and Tl 6p.", "The remaining notes are on the crystal's structure and ground state.", "A partly filled 5f shell has several states in r²SCAN, and a calculation can end in one that is up to 0.1 eV per atom above the lowest, with another gap and another ranking of the magnetic orders.", "r²SCAN puts the filled 5f levels of plutonium too high and the empty ones too low, which can close a gap, and then makes its magnetic order unreliable.", "r²SCAN+rVV10 can give a metal moments that are too large, or that the real one lacks, and can choose the wrong order."], "caution": "The crystal's structure or ground state is in some doubt; see the notes after the results.", "values": {"filled_shells": {"K 3p": {"electrons_per_atom": 6.0, "centre_eV": -13.98, "lower_mark_eV": -14.2, "upper_mark_eV": -13.6}, "Tl 6s": {"electrons_per_atom": 1.6, "centre_eV": -4.87, "lower_mark_eV": -6.8, "upper_mark_eV": -0.3}, "Tl 6p": {"electrons_per_atom": 1.3, "centre_eV": null, "lower_mark_eV": null, "upper_mark_eV": -1.9}, "Pu 6d": {"electrons_per_atom": 2.1, "centre_eV": null, "lower_mark_eV": null, "upper_mark_eV": -1.7}, "Pu 5f": {"electrons_per_atom": 5.2, "centre_eV": -1.19, "lower_mark_eV": -2.2, "upper_mark_eV": -0.2}, "Se 4p": {"electrons_per_atom": 4.7, "centre_eV": -2.3, "lower_mark_eV": -3.5, "upper_mark_eV": -1.2}}, "states_at_the_fermi_level_per_eV_per_atom": 0.98, "mean_states_per_eV_per_atom_in_ranges_from_the_fermi_level": {"−1.5 to 0 eV": 0.8, "−0.3 to 0 eV": 0.56, "0 to 0.3 eV": 0.41, "0 to 1.5 eV": 0.33}, "shares_at_the_fermi_level_percent": {"Pu 5f": 76, "Se 4p": 12, "Tl 6s": 7, "Pu 6d": 4, "the rest": 1}, "states_at_the_fermi_level_per_eV_per_atom_of_its_element": {"Tl 6s": 1.04, "Tl 6p": 0.022, "Pu 6d": 0.19, "Pu 5f": 3.97, "Se 4p": 0.24}}, "structure": {"cell": {"a": 8.572, "c": 22.571}, "sites": [["K", "3a", 0, 0, 0], ["K", "9e", 0.5, 0, 0], ["Tl", "3b", 0, 0, 0.5], ["Pu", "9d", 0.5, 0, 0.5], ["Se", "6c", 0, 0, 0.2357], ["Se", "18h", 0.1595, 0.8405, 0.0965]], "relaxed_in": "r²SCAN+rVV10", "starting_structure": "a calculated one from the Alexandria database"}, "ground_state": {"method": "r²SCAN+rVV10", "program": "our DFT code", "energy_above_hull_meV_per_atom": 28, "magnetic_order": "ferromagnetic", "kind_of_order_is_decided_in_this_method": false}, "notes_on_the_results": {"notes": ["Part of Tl 6p lies far down, among the s bands, which pull its lower mark down to −12.3 eV, and can pull its centre too, which comes out at −4.51 eV, so neither is given as a value.", "Part of Pu 6d lies far down, among the s bands, which pull its lower mark down to −12.5 eV, and can pull its centre too, which comes out at −4.36 eV, so neither is given as a value.", "Within 1.5 eV of the Fermi level the density of states, per eV and atom and averaged over about 0.1 eV, is highest (1.79) at −1.45 eV. Unaveraged, it is under 0.002, as in a gap or a very light band, from about +1.17 to +1.62 eV.", "The remaining notes are on the crystal's structure and ground state.", "The ground state's moments on plutonium are the spins alone, without the orbital moments that spin–orbit coupling brings. The real moments on plutonium, and their order, may be quite different, or they may vanish.", "The magnetic order is undecided, since the lowest states are too close to rank with confidence."]}, "run_times": {"this_property": ["Our DFT code, r²SCAN+rVV10 single point with density of states (16 atoms, 5×5×5 k-mesh, 10×10×10 k-mesh for the density of states, spin-polarised): 9.1 min on 16 vCPUs (Intel Xeon)."]}}